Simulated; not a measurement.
{"formula": "In2(BF4)F", "space_group": "Cm", "property": "Bader charges", "method": {"name": "r²SCAN+rVV10, with Bader's analysis of the density", "program": "our DFT code", "known_error": "In our tests on over 100 crystals, our DFT code's and VASP's mean charges of an element differed by 0.01 e in the median, and by about 0.3 e at most, in perchlorates, where our DFT code's match a calculation with all the electrons."}, "notes": ["Sites are numbered by element in the order of the structure's list, and are given only where an element's atoms differ by 0.05 e or more.", "A Bader charge is not an oxidation state: in a salt it's usually smaller, and in an alloy it also counts how the atoms share the space.", "Our own script averages the atoms' charges, and gives any maximum of the density on a bond between two like atoms of a non-metal or metalloid to those atoms.", "The remaining notes are on the crystal's structure and ground state.", "The gap of a halide in r²SCAN+rVV10 is typically 25 to 35% too narrow, by our tests."], "structure": {"cell": {"a": 5.496, "b": 8.391, "c": 5.816, "beta": 104.47}, "sites": [["In", "4b", 0, 0.2232, 0], ["B", "2a", 0.3703, 0, 0.4653], ["F", "2a", 0.1222, 0, 0.3071], ["F", "2a", 0.5452, 0, 0.3303], ["F", "2a", 0.9545, 0, 0.8119], ["F", "4b", 0.3922, 0.1382, 0.6023]], "relaxed_in": "r²SCAN+rVV10", "starting_structure": "a calculated one from the Alexandria database"}, "values": {"mean_charges_e": {"In": 0.86, "B": 2.52, "F": -0.85}, "charges_of_unlike_sites_e": {"F1": -0.86, "F2": -0.88, "F3": -0.77, "F4": -0.87}, "mean_basin_volumes_Å3": {"In": 24.6, "B": 1.0, "F": 15.8}}, "ground_state": {"method": "r²SCAN+rVV10", "program": "our DFT code", "energy_above_hull_meV_per_atom": 38, "magnetic_order": "none"}, "run_times": {"this_property": ["Our DFT code, r²SCAN+rVV10 single point with Bader charges (8 atoms, 288 k-points): 29 s on 4 vCPUs (AMD EPYC)."]}}